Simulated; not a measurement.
{"formula": "TlBr", "space_group": "Pm-3m", "property": "the cohesive energy, and the share of it that comes from correlation", "method": {"name": "AFQMC on cohesion, starting from the crystal as relaxed in r²SCAN+rVV10", "program": "Our DFT code; VASP 6.6.1", "as_run": ["Our DFT code calculated the energy by auxiliary-field quantum Monte Carlo (AFQMC) for the structure that r²SCAN+rVV10 relaxed, in a supercell of 4 atoms at one k-point, with a basis made from PBEsol's orbitals. VASP carried it to the infinite crystal by the random-phase approximation (RPA) on Hartree–Fock orbitals."], "by_quantity": ["cohesive energy: AFQMC"], "in_general": "Auxiliary-field quantum Monte Carlo (AFQMC), without a constraint, in a supercell of up to 168 electrons, carried to the infinite crystal by Hartree–Fock and the random-phase approximation (RPA). It leaves out vibrations and spin–orbit coupling. Our DFT code does the random walk, with harder atomic datasets than a ground state's, at their own cutoff. VASP gives Hartree–Fock and the RPA. Our own scripts choose the supercells, extrapolate in the basis and the k-mesh, and add the parts.", "caveats": ["The error is judged from tests against measurements, the walk's noise and the supercell's shape."]}, "notes": ["Our DFT code calculated the energy by auxiliary-field quantum Monte Carlo (AFQMC) for the structure that r²SCAN+rVV10 relaxed, in a supercell of 4 atoms at one k-point, with a basis made from PBEsol's orbitals. VASP carried it to the infinite crystal by the random-phase approximation (RPA) on Hartree–Fock orbitals.", "The error is judged from tests against measurements, the walk's noise and the supercell's shape. Much of it cancels between two forms of one formula, whose corrections have differed by about 0.02 eV per atom in our runs. The walk had 130 orbitals, and was carried to a complete basis by walking with more for each electron in a cell of 2 atoms."], "caution": "Some of these results are doubtful; see the notes after them.", "values": {"cohesive_energy_by_AFQMC_in_eV_per_atom": 2.84, "correction_by_AFQMC_to_the_cohesive_energy_in_eV_per_atom": -0.03, "share_of_the_cohesive_energy_that_comes_from_correlation_in_%": 44}, "structure": {"cell": {"a": 3.946}, "sites": [["Tl", "1a", 0, 0, 0], ["Br", "1b", 0.5, 0.5, 0.5]], "relaxed_in": "r²SCAN+rVV10", "starting_structure": "a measured one from the Crystallography Open Database"}, "notes_on_the_results": {"notes": ["Cohesive energy by AFQMC: 2.84 ± 0.07 eV per atom, from free atoms that are calculated in the same way, without zero-point motion.", "r²SCAN+rVV10 itself gives 2.87 eV per atom, so the correction by AFQMC is −0.03 ± 0.07.", "That correction is no more than its error, so it doesn't settle whether the two methods disagree.", "On the same structure, Hartree–Fock gives 1.58 eV per atom, and with the RPA's correlation on its orbitals it gives 2.59. The walk adds 0.25 to that, since the RPA overstates the free atoms' correlation more than the crystal's. So correlation gives 44 ± 1% of the cohesive energy.", "All of these leave out spin–orbit coupling, which lowers a free atom of Br or Tl. That would make a measured cohesive energy lower by up to 0.40 eV per atom, which the error doesn't include."], "on_the_method": {"uncertainty_of_the_calculation": {"cohesive energy": "0.07 eV per atom"}}}, "run_times": {"this_calculation": ["Our DFT code, PBEsol ground state (2 atoms, 4×4×4 k-mesh): 1 s on 4 vCPUs (Intel Xeon).", "Our DFT code, free-projection AFQMC energy with its PBEsol orbitals, 4 runs (1 k-point): from 52 s (2 atoms, 20 correlated electrons, 65 orbitals, statistical error of 1.4 meV per atom) to 5.7 min (2 atoms, 20 correlated electrons, 230 orbitals, statistical error of 1.8 meV per atom) on 16 vCPUs (Intel Xeon), summing to 10 min."]}}